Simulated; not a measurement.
{"formula": "RbNbS3", "space_group": "Cmc2_1", "property": "spin–orbit splittings at the band edges", "method": {"name": "r²SCAN with spin–orbit coupling", "program": "dft", "known_error": "In our tests on 11 semiconductors with no atom heavier than tellurium, r²SCAN's split-off energies were typically 5% under the measured ones (in Carrier and Wei, arXiv:cond-mat/0403409), while its gaps are usually too narrow, and its spin splittings have had only one test against measurement (Sakano et al., arXiv:1205.3005)."}, "notes": ["The bands, and so the gap, were made self-consistent with spin–orbit coupling, with no atom moved."], "caution": "The crystal's structure or ground state is in some doubt; see the notes after the results.", "structure": {"cell": {"a": 7.028, "b": 12.464, "c": 6.082}, "sites": [["Rb", "4a", 0, 0.1735, 0], ["Nb", "4a", 0, 0.4634, 0.3111], ["S", "4a", 0, 0.31, 0.4945], ["S", "8b", 0.2355, 0.439, 0.0109]], "relaxed_in": "r²SCAN+rVV10", "starting_structure": "a calculated one from the Open Quantum Materials Database"}, "values": {"r²SCAN_gap_without_the_coupling_eV": 0.8, "r²SCAN_gap_with_the_coupling_eV": 0.8, "valence_top_at": "Γ", "conduction_bottom_at": "Γ", "valence_spin_splitting_meV": 0, "valence_spin_splitting_coefficient_α_eV_Å": "under 0.05", "conduction_spin_splitting_meV": 0, "conduction_spin_splitting_coefficient_α_eV_Å": "under 0.05"}, "ground_state": {"method": "r²SCAN+rVV10", "program": "dft", "energy_above_hull_meV_per_atom": 15, "magnetic_order": "none"}, "notes_on_the_results": {"notes": ["Without the coupling, neither edge is a threefold level that lies clear of the other bands, so no split-off energy is given.", "Spins at the valence edge: the band's two branches lie within 1 meV of each other. Near Γ they have no splitting that is linear in k, or one with a coefficient under 0.05 eV Å. The fit gives about 0.032, which is too small to be resolved here.", "Spins at the conduction edge: the band's two branches lie within 1 meV of each other. Near Γ they have no splitting that is linear in k, or one with a coefficient under 0.05 eV Å. The fit gives about 0.026, which is too small to be resolved here.", "The remaining notes are on the crystal's structure and ground state.", "The crystal's relaxation moved far from the starting structure.", "At its size, the gap in r²SCAN+rVV10 is typically 20 to 40% too narrow, by our tests, and can be under half the real one."]}, "run_times": {"this_property": ["r²SCAN single point, 2 runs (10 atoms): 8 s (36 k-points) and 21 s (144 k-points) on 4 vCPUs (Intel Xeon).", "r²SCAN single point with band energies (10 atoms, 96 k-points, bands at 95 k-points): 10 s on 16 vCPUs (Intel Xeon).", "r²SCAN single point with band energies (10 atoms, 96 k-points, bands at 4 k-points): 16 s on 4 vCPUs (Intel Xeon).", "r²SCAN+SOC single point with band energies (10 atoms, 72 k-points, with a search for the band edges over many further k-points): 32 s on 16 vCPUs (Intel Xeon).", "Together these used 14 vCPU-minutes."]}}